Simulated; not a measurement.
{"formula": "MgHfRuIr", "space_group": "F-43m", "property": "Mössbauer parameters", "of": {"nucleus": "193Ir"}, "method": {"name": "r²SCAN", "program": "dft", "known_error": "In our tests its isomer shifts missed 7 measured ones by 0.12 mm/s on average, of a range of 2.5, but none was in an alloy."}, "notes": ["The parameters are for atoms at rest. They are calculated with harder PAW data than usual. Velocities are for the γ ray of 73 keV.", "The isomer shift is against Ir metal, from the density at the nucleus by a straight line that is fitted to the measured shifts of 7 sites. So few sites make the known error itself unsure, and five of them are complex ions, which we calculated in salts of our own choice.", "The values leave out spin–orbit coupling."], "structure": {"cell": {"a": 6.334}, "sites": [["Mg", "4a", 0, 0, 0], ["Hf", "4b", 0.5, 0.5, 0.5], ["Ru", "4c", 0.25, 0.25, 0.25], ["Ir", "4d", 0.75, 0.75, 0.75]], "relaxed_in": "r²SCAN", "starting_structure": "a calculated one from the Alexandria database"}, "values": {"sites": {"Ir": {"isomer_shift_mm_per_s": 0.76, "quadrupole_splitting_mm_per_s": 0}}}, "ground_state": {"method": "r²SCAN", "program": "dft", "energy_above_hull_meV_per_atom": 28, "magnetic_order": "none"}, "notes_on_the_results": {"notes": ["By Löwdin's projections, Ir's d orbitals hold 8.22 electrons. These counts move charge from anions to cations, so they compare only between sites with like neighbours, and to about 0.03 electron."]}, "run_times": {"this_property": ["r²SCAN single point with electric field gradients, 2 runs (4 atoms, 800 eV cutoff): 58 s (18×18×18 k-mesh) and 2.1 min (25×25×25 k-mesh) on 4 vCPUs (AMD EPYC).", "r²SCAN single point (4 atoms, 15×15×15 k-mesh): 19 s on 4 vCPUs (AMD EPYC).", "Together these used 14 vCPU-minutes."]}}